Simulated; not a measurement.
{"formula": "Ba2VO2F5", "space_group": "P-1", "property": "relaxed structure and formation energy", "method": {"name": "r²SCAN", "program": "dft", "known_error": "On oxides and halides in our tests, it missed measured formation enthalpies by 0.07 eV per atom and volumes by 1% on average. Its competing phases and elements may have used one too. Put on one zero, their energies agreed within 0.13 meV per atom in nine of ten, but about one magnetic run in fifty ended in another state."}, "notes": ["A learned potential took the relaxation's first steps, and DFT finished it. No distortion of lower symmetry was looked for, except any that an order of spins or orbitals brings, so the crystal may be unstable against one.", "The hull is built from a list of measured and predicted phases of these elements, in the same method. Most of those were relaxed by a learned potential and then loosely by DFT, which in a few left the potential's cell as it was.", "In our tests the cohesive energies of 22 transition metals missed by 0.4 eV per atom on average, and a compound carries its elements' errors in proportion.", "A label such as Ba1 counts that element's sites, in the structure's order.", "The formation energy is relative to bcc Ba, bcc V, O₂ molecules and F₂ molecules.", "Our list of phases has no other structure of this formula, so none was compared.", "In our tests on thirteen oxides of pentavalent V, the gap in r²SCAN was from 13% narrower than the measured one to 30% wider, and more often wider."], "values": {"formation_energy_eV_per_atom": -3.596, "energy_above_hull_meV_per_atom": 0, "cohesive_energy_eV_per_atom": 5.48, "band_gap_eV": 3.71, "gap_is_direct": true, "least_direct_gap_eV": 3.71, "density_g_per_cm3": 4.7, "volume_Å3_per_atom": 15.99, "magnetic_order": "none", "dimensions_of_bonding": 3, "is_polar": false, "nearest_neighbours_Å": {"V–O": 1.63, "V–F": 1.88, "Ba–F": 2.48}, "neighbours": {"Ba1": "6 F at 2.53 to 2.81 Å and 2 O at 2.82 and 2.85 Å", "Ba2": "8 F at 2.48 to 3.27 Å and 2 O at 2.79 and 2.95 Å [1 more O at 3.55 Å]", "V": "2 O at 1.63 and 1.65 Å (106° apart) and 4 F (3 at 1.88 to 1.99 and 1 at 2.47 Å) [VO₂F₄ octahedron, uneven bonds, angles 70 to 106°]", "O1 and O2": "1 V at 1.63 to 1.65 Å and 2 Ba at 2.79 to 2.95 Å", "F1": "3 Ba (1 at 2.48, 1 at 2.53 and 1 at 2.59 Å)", "F2": "4 Ba at 2.61 to 2.68 Å", "F3": "1 V at 1.89 Å and 3 Ba (1 at 2.81, 1 at 2.89 and 1 at 3.27 Å)", "F4": "2 V at 1.99 and 2.47 Å (110° apart) and 2 Ba at 2.76 and 2.96 Å", "F5": "1 V at 1.88 Å and 2 Ba at 2.71 and 2.83 Å"}, "shortest_distances_of_other_pairs_Å": {"V–V": 3.68, "Ba–V": 3.75}, "lowest_mixture_of_other_formulas": [{"formula": "BaF2", "space_group": "Fm-3m", "share_of_atoms": 0.5, "formation_energy_eV_per_atom": -4.183, "structure_is_from": "the Materials Project"}, {"formula": "BaVOF5", "space_group": "Pbcm", "share_of_atoms": 0.267, "formation_energy_eV_per_atom": -3.453, "structure_is_by_analogy": true}, {"formula": "V2O5", "space_group": "P4/n", "share_of_atoms": 0.233, "formation_energy_eV_per_atom": -2.478, "structure_is_from": "our own calculations"}], "energy_above_that_mixture_meV_per_atom": -6}, "structure": {"cell": {"a": 5.795, "b": 7.632, "c": 8.71, "alpha": 102.15, "beta": 108.24, "gamma": 110.48}, "sites": [["Ba", "2i", 0.0319, 0.2392, 0.3918], ["Ba", "2i", 0.2757, 0.7771, 0.2295], ["V", "2i", 0.3956, 0.3067, 0.0931], ["O", "2i", 0.0908, 0.2559, 0.0853], ["O", "2i", 0.4941, 0.1649, 0.1848], ["F", "2i", 0.175, 0.6044, 0.4291], ["F", "2i", 0.2562, 0.0159, 0.4925], ["F", "2i", 0.2674, 0.1506, 0.8584], ["F", "2i", 0.2933, 0.5371, 0.9526], ["F", "2i", 0.4393, 0.4556, 0.7142]], "relaxed_in": "r²SCAN", "before_relaxation": {"source": "a guess, made by putting other elements into another crystal's structure, and relaxing or resizing it with learned potentials", "space_group": "P-1", "cell": {"a": 5.922, "b": 7.59, "c": 8.555, "alpha": 101.73, "beta": 108.61, "gamma": 110.01}, "sites": [["Ba", "2i", 0.0249, 0.2361, 0.3902], ["Ba", "2i", 0.2828, 0.7781, 0.2289], ["V", "2i", 0.3957, 0.3093, 0.0943], ["O", "2i", 0.0932, 0.2567, 0.0832], ["O", "2i", 0.4942, 0.1654, 0.1898], ["F", "2i", 0.1545, 0.599, 0.4196], ["F", "2i", 0.2561, 0.0166, 0.4899], ["F", "2i", 0.2757, 0.1509, 0.8565], ["F", "2i", 0.2986, 0.5351, 0.9511], ["F", "2i", 0.4455, 0.4555, 0.7074]]}}, "notes_on_the_results": {"notes": ["Through its 2 O and 6 F, Ba1 shares a face with 1 Ba, edges with 5 Ba, and corners with 2 Ba and 4 V. Through its 2 O and 8 F, Ba2 shares faces with 1 Ba and 1 V, edges with 5 Ba and 2 V, and corners with 4 Ba and 2 V. Through its 2 O and 4 F, V shares a face with 1 Ba, edges with 2 Ba and 1 V, and corners with 6 Ba.", "The V₂O₅ in the mixture lies 12 meV per atom below a measured form, which is in space group Pmmn (COD 2020756).", "No moments survive from a start with parallel spins.", "The band gap is direct, at Γ. The conduction bands are as low at the zone-boundary point k = (0, 0, 0.5), to within 0.01 eV. Here k is in the reciprocal axes of the conventional cell."]}, "run_times": {"relaxation_and_ground_state": ["The learned potential PET-OMat, first guess at the structure, which DFT may not use (20 atoms): 13 s on 4 vCPUs (Intel Xeon).", "r²SCAN single point, 2 runs (20 atoms): 12 s (36 k-points, spin-polarised) and 16 s (160 k-points) on 16 vCPUs (AMD EPYC).", "r²SCAN relaxation (20 atoms, 36 k-points, 8 steps): 17 s on 16 vCPUs (AMD EPYC).", "r²SCAN single point with band energies, 2 runs (20 atoms, 36 k-points): 10 s (bands at 46 k-points) and 17 s (bands at 100 k-points) on 16 vCPUs (AMD EPYC).", "Together these used 20 vCPU-minutes."]}}